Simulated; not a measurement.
{"film": "amorphous In–Ga–Zn oxide (In:Ga:Zn = 1:1:2)", "defect": "one H in an oxygen vacancy", "method": "Plane-wave PAW DFT in VASP 6.6.1, with the potentials In_d, Ga_d_GW, Zn, O and H, at 450 eV, in a periodic amorphous cell of about 72 metal atoms, made self-consistent at the one k-point (¼, ¼, ¼). Each run begins with a rough one in PBEsol, which in a charged cell gives a BRMIX warning, as it starts from neutral atoms. Every run is a single point at a structure that r²SCAN relaxed in our DFT code, in a cell that a learned potential had quenched. A defect's structure is a minimum from a search about one site. It needn't be the lowest there, nor its charge the stable one. The cell has one defect for about 100 O, and a uniform background cancels any charge. Its O are matched to the perfect film's by the least movement, which also names any vacant site, and a distance from the defect is from the nearest of that site and its H. r²SCAN and LAK are meta-GGAs, and HSE06 is a screened hybrid. A quadrupole coupling, as NMR sees it, is C_Q = eQV_zz/h, where V_zz is the largest principal value in size of the electric field gradient at the nucleus, with the atoms at rest and no spin. η is that tensor's asymmetry, from 0 to 1, and near 1 the sign of C_Q means little. Q is 2.85783 for ²H, −25.58 for ¹⁷O, 772 for ¹¹⁵In, 107 for ⁷¹Ga and 122 for ⁶⁷Zn, in mb (Pyykkö, Mol. Phys. 116, 1328, 2018), the last good to 8%. The cores are frozen, so their polarisation is left out. The atoms described are any H, any hydroxyl's O, the nearest metal to any H on metal and, where electrons are trapped, the nearby metal or pair of metals whose spheres gain most s electrons in r²SCAN. Beside an H, those must also match the metals that hold the electrons in our DFT code. If that leaves no O or no metal, the most changed one is added, which is that within 4 Å whose 1s level the defect moves most, up or down. In, Ga and Zn count as bonded to O within 2.65, 2.35 and 2.5 Å, and to H within 2.45, 2.2 and 2.25, and H to O within 1.3.", "film's_making": "The film is modelled by 8 cubic, periodic and stoichiometric cells of 162 atoms, with no surface and no hydrogen of their own. A learned potential cooled each from a melt, at 30 K/ps from 1,900 to 700 K, at no pressure. Most compositions were cooled more slowly, but those like this one then tend to crystallise. r²SCAN relaxed the cells to zero pressure, though a cube keeps a shear stress of about 1 GPa, and aged them: it put a vacancy (neutral, and +2) or a proton at each O, or a hydride beside each metal atom, relaxed, undid that and relaxed again, and kept any form that was over 0.04 eV lower with no O–O or metal–metal bond. A wider search can still find lower ones. A sputtered or ALD film isn't made so, and its structure may differ.", "known_errors": "Against PySCF's r²SCAN with all electrons in 11 small molecules, the gradients at In, Ga and Zn were on average 10 to 12% too small with the usual potentials, and 2 to 4% with semicore ones, which free the next s and p shells. With either they were about 4% too small at O, and 3% too large at H. In four cells of amorphous InGaZnO₄, semicore potentials raised In's by 10%, Ga's by 9% and Zn's by 4%. No value here is corrected for that. In five defects' cells with the usual potentials, a cutoff of 600 eV or four k-points moved an element's in r²SCAN by under 1% on average. No larger cell was tried, and no second code has repeated a film.", "lab_check": "Against seven measured couplings of Zn, Ga and O in crystalline oxides and hydroxides, r²SCAN's median miss was 20%, which misses our bar of 15%, LAK's 20% and HSE06's 18%. r²SCAN's were 20 to 26% too small at three Ga, 43% at the one Zn, and up to 17% too large at three O. With semicore potentials, which we tried afterwards, its median miss was 18%. We found none at In or H, or in a film.", "series": "Quadrupole couplings: single H atoms in oxygen vacancies in amorphous In–Ga–Zn oxide (In:Ga:Zn = 1:1:2)", "cell": {"name": "cell 1, site 81", "atoms_with_no_defect": "In18 Ga18 Zn36 O90", "side_Å": 12.81, "film's_density_g/cm³": 5.67}, "charge": "+1", "hydrogen_is": "H on metal", "metals_about_the_vacant_site_in_the_perfect_film": "GaZn2", "atoms_within_4_Å_of_the_defect_or_described_below,_by_their_numbers_in_this_cell,_xyz_in_Å": "the vacant site: 0.15 0.01 0.12; H 161: 0.00 0.00 0.00; Zn 53: -1.59 -0.38 -0.24; Zn 62: 1.05 0.11 -1.30; O 92: 0.55 -0.24 2.62; Ga 21: 1.77 -1.28 1.75; O 116: 0.03 2.47 -1.17; O 117: 1.86 -1.83 -1.43; O 118: 3.01 -0.26 0.82; O 132: -2.43 -0.12 1.69; O 98: -1.89 -2.32 0.02; O 147: 0.29 -0.16 -3.05; Zn 61: -0.02 3.09 0.64; Ga 23: -1.20 -0.60 2.97; O 129: -2.66 0.00 -1.82; O 90: 1.04 -2.92 1.39; O 157: 2.70 1.18 -1.67; O 102: -0.31 2.66 2.47; Zn 37: 1.91 2.90 -1.40; In 14: 0.21 -2.20 -3.07; O 125: 2.00 3.51 0.60", "about_this_form": ["The perfect film here is a lower form of the cell, to which the search for this defect led."], "nuclei": [{"nucleus": "²H of atom 161", "is": "an H on metal", "neighbours_(and_how_many_O_each_metal_has)": "Zn at 1.66 Å (3 O), Zn at 1.67 Å (3 O); nearest O at 2.69 and 2.73 Å", "C_Q_MHz": {"r²SCAN": 0.062, "LAK": 0.063, "HSE06": 0.064}, "η": {"r²SCAN": 0.47, "LAK": 0.47, "HSE06": 0.47}}, {"nucleus": "¹⁷O of atom 92", "is": "the most changed O within 4 Å", "neighbours_(and_how_many_O_each_metal_has)": "Ga at 1.82 Å (4 O), Ga at 1.82 Å (4 O), In at 2.21 Å (6 O)", "from_the_defect_Å": 2.55, "in_the_perfect_film": "Ga at 1.82 Å (4 O), Ga at 1.86 Å (4 O), In at 2.18 Å (6 O)", "moved_from_there_Å": 0.27, "in_the_perfect_film_in_r²SCAN": {"C_Q_MHz": 4.64, "η": 0.76}, "C_Q_MHz": {"r²SCAN": 5.28, "LAK": 4.93, "HSE06": 5.49}, "η": {"r²SCAN": 0.92, "LAK": 0.95, "HSE06": 0.92}}, {"nucleus": "⁶⁷Zn of atom 53", "is": "the nearest metal to an H on metal", "neighbours": "O at 1.94, 1.98 and 2.12 Å; H at 1.66 Å; nearest metal Zn at 2.89 Å", "from_the_defect_Å": 1.66, "in_the_perfect_film": "O at 1.89, 1.94, 1.99 and 2.14 Å; nearest metal In at 3.00 Å", "moved_from_there_Å": 0.1, "in_the_perfect_film_in_r²SCAN": {"C_Q_MHz": -21.6, "η": 0.95}, "C_Q_MHz": {"r²SCAN": 19.5, "LAK": 19.9, "HSE06": 20.1}, "η": {"r²SCAN": 0.66, "LAK": 0.67, "HSE06": 0.68}}], "other_atoms_within_4_Å": {"columns": "the atom (and its neighbours), its distance from the defect in Å, C_Q in MHz in the perfect film in r²SCAN, the same here in r²SCAN, LAK and HSE06, and η here in r²SCAN", "rows": ["Zn 62 (3 O and 1 H, was 5 O) 1.67 32.0 15.3 15.6 16.0 0.31", "Ga 21 (4 O) 2.64 10.9 22.0 22.2 22.9 0.51", "O 116 (GaZn2, was GaZn3) 2.73 -2.92 -2.99 -2.87 -3.10 0.77", "O 117 (In3Zn) 2.95 3.85 3.43 3.11 3.69 0.63", "O 118 (In2GaZn) 2.96 4.04 4.38 4.11 4.60 0.39", "O 132 (InGaZn2) 2.96 3.24 3.13 2.97 3.15 0.73", "O 98 (InGaZn) 3.00 4.48 4.80 4.47 5.02 0.58", "O 147 (In2Zn) 3.07 3.37 3.40 3.03 3.63 0.56", "Zn 61 (4 O) 3.13 -30.6 -27.3 -27.5 -28.9 0.25", "Ga 23 (4 O) 3.21 -14.6 13.8 13.8 14.4 0.72", "O 129 (InZn3) 3.22 -3.11 -3.08 -2.99 -3.09 0.61", "O 90 (InGaZn) 3.31 5.58 6.03 5.65 6.22 0.15", "O 157 (Zn4) 3.32 -1.71 -1.43 -1.40 -1.47 0.33", "O 102 (In2Zn) 3.58 5.30 5.24 4.84 5.49 0.62", "Zn 37 (4 O) 3.71 27.0 28.6 29.1 29.2 0.39", "In 14 (5 O) 3.79 -289 -300 -296 -318 0.34", "O 125 (InGaZn2) 3.99 2.80 2.65 2.52 2.77 0.75"]}, "run_times": ["r²SCAN ground state, with core levels and field gradients, in VASP, 2 runs (162 atoms): 627 to 672 s each on 16 vCPUs (AMD EPYC).", "LAK ground state, with core levels and field gradients, in VASP (162 atoms): 613 s on 16 vCPUs (Intel Xeon).", "HSE06 ground state, with core levels and field gradients, in VASP (162 atoms): 2,979 s on 16 vCPUs (Intel Xeon)."]}